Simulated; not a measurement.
{"formula": "La3Ga2Ge4", "space_group": "C2/m", "property": "plasma frequency and Fermi velocity", "method": {"name": "r²SCAN", "program": "The DFT code and BoltzTraP2 26.3.1", "known_error": "In our tests on 28 metals, its plasma frequencies missed the measured ones by 13% in the median and were mostly too high, most of all in the magnets Fe and FeSn, at 1.7 and 2.6 times the measured."}, "notes": ["BoltzTraP2 interpolated the bands from 2023 irreducible k-points. The sums over the Fermi surface are at 300 K, without spin–orbit coupling. The plasma frequency is Drude's, unscreened. All electrons are taken to have one mean free path λ, which isn't calculated. Correlations that make electrons heavier are left out."], "structure": {"cell": {"a": 11.679, "b": 4.279, "c": 8.639, "beta": 96.32}, "sites": [["La", "2a", 0, 0, 0], ["La", "4i", 0.3323, 0, 0.3313], ["Ga", "4i", 0.3611, 0, 0.6917], ["Ge", "4i", 0.0323, 0, 0.3637], ["Ge", "4i", 0.2995, 0, 0.964]], "relaxed_in": "r²SCAN", "starting_structure": "a calculated one from the Alexandria database"}, "values": {"plasma_frequency_eV": 3.62, "rms_fermi_velocity_1e5_m_per_s": 5.58, "resistivity_times_mean_free_path_1e-16_ohm_m2": 22.2, "lowest_plasma_frequency_eV": 2.88, "highest_plasma_frequency_eV": 4.15, "resistivity_times_mean_free_path_along_best_axis_1e-16_ohm_m2": 17.6, "resistivity_times_mean_free_path_along_worst_axis_1e-16_ohm_m2": 30.9}, "ground_state": {"method": "r²SCAN", "program": "dft", "energy_above_hull_meV_per_atom": 31, "magnetic_order": "none"}, "notes_on_the_results": {"notes": ["The plasma frequency is 4.15 eV along b, 3.72 at 17° from c and 2.88 at 17° from the normal to the bc plane, with a root mean square of 3.62. On their own k-mesh, these sums have 0.38 states per eV and atom at the Fermi level.", "The resistivity times λ is 17.6 × 10⁻¹⁶ Ω m² along b, 21.8 at 18° from c and 30.9 at 18° from the normal to the bc plane, with a harmonic mean of 22.2."]}, "run_times": {"this_property": ["r²SCAN single point with band energies, 7 runs (9 atoms, 225 k-points): from 13 s (bands at 112 k-points) to 62 s (bands at 2,023 k-points) on 16 vCPUs (AMD EPYC), summing to 3.4 min.", "BoltzTraP2, band interpolation and Boltzmann transport, 4 runs (9 atoms, 6 bands): from 5 s (112 irreducible k-points) to 22 s (2,023 irreducible k-points) on 4 vCPUs (AMD EPYC), summing to 39 s.", "Together these used 57 vCPU-minutes."]}}